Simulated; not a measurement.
{"formula": "Mn2Pd8P", "space_group": "Immm", "property": "electric field gradients and quadrupole couplings", "method": {"name": "r²SCAN", "program": "dft", "known_error": "In our tests on 74 crystals, none a known magnet or with a U, 83 quadrupole couplings lay typically 10% from the measured ones, but small ones can be far off, and in four salts with nearly degenerate d orbitals Fe's Mössbauer splittings were mostly 1.6 to 3 times too large."}, "notes": ["The gradients are for atoms at rest. Vzz is the tensor's principal value of largest size. A coupling is the size of eQVzz/h, for the isotope's tabulated quadrupole moment Q (Stone, IAEA, INDC(NDS)-0833, 2021). A site's number counts its element's sites in the structure's order.", "The gradients are those of the magnetic state, whose order, uneven filling of the orbitals or slight distortion can give a site a gradient or an asymmetry that the structure's symmetry forbids. Where it makes a site's atoms differ, the largest is given. An NQR line leaves out the hyperfine field of that order, which would split it.", "The remaining notes are on the crystal's structure and ground state.", "r²SCAN can give a metal moments that are too large, or that the real one lacks, and can choose the wrong order."], "caution": "Some of these results are doubtful; see the notes after them.", "structure": {"cell": {"a": 4.453, "b": 5.59, "c": 13.281}, "sites": [["Mn", "4i", 0, 0, 0.1881], ["Pd", "4g", 0, 0.2493, 0], ["Pd", "4j", 0.5, 0, 0.3118], ["Pd", "8l", 0, 0.2574, 0.3679], ["P", "2c", 0.5, 0.5, 0]], "relaxed_in": "r²SCAN", "starting_structure": "a calculated one from the Alexandria database"}, "values": {"sites": {"Mn": {"Vzz_1e21_V_per_m2": -1.03, "asymmetry": 0.24, "Vzz_axis": "along a", "isotope": "55Mn", "quadrupole_coupling_size_MHz": 8.19, "highest_NQR_line_MHz": 2.43}, "Pd1": {"Vzz_1e21_V_per_m2": null}, "Pd2": {"Vzz_1e21_V_per_m2": null}, "Pd3": {"Vzz_1e21_V_per_m2": null}, "P": {"Vzz_1e21_V_per_m2": 5.43, "asymmetry": 0.41}}}, "ground_state": {"method": "r²SCAN", "program": "dft", "energy_above_hull_meV_per_atom": 60, "magnetic_order": "antiferromagnetic"}, "notes_on_the_results": {"notes": ["In 10²¹ V/m², Vzz comes out as +2.01 (asymmetry 0.05) at Pd1, −2.35 (asymmetry 0.53) at Pd2 and +3.48 (asymmetry 0.08) at Pd3. That isn't given as a value, since it's what is left of large parts that cancel, on which our codes have disagreed.", "By Löwdin's projections, Mn's d orbitals hold 5.41 electrons, and dxy + dx²−y² − (dxz + dyz)/2 − dz² is −0.01, with z along the axis of Vzz. These counts move charge from anions to cations, so they compare only between sites with like neighbours, and to about 0.03 electron. A positive imbalance makes Vzz more positive, but uneven p orbitals, which aren't counted, often outweigh it.", "At P, a coarser mesh of k-points may change the gradient by up to a quarter, or by 0.04 × 10²¹ V/m² where it is small."]}, "run_times": {"this_property": ["r²SCAN single point with electric field gradients, 2 runs (22 atoms, spin-polarised): 1.9 min (270 k-points) and 4.1 min (576 k-points) on 16 vCPUs.", "r²SCAN single point (22 atoms, 270 k-points, spin-polarised): 87 s on 16 vCPUs (AMD EPYC).", "Together these used 2.0 vCPU-hours."]}}